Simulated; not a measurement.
{"formula": "V2Mo2O11", "space_group": "R-3m", "property": "electronic permittivity and Born charges", "method": {"name": "HSE06 perturbation theory, with the ions held, on the structure from r²SCAN+rVV10", "program": "dft", "known_error": "In our tests of HSE06 on 19 crystals without moments, the electronic permittivity was typically 2% from the measured one, and at worst 35% too low."}, "notes": ["The indices and the reflectance, at normal incidence, hold well below the gap and above the vibrations, and the polarisability is by Clausius and Mossotti's relation. A single permittivity is a mean over directions, and the single index and the reflectance follow from the mean electronic permittivity. The principal indices are listed lowest first, and the birefringence is their spread.", "Tensors have x along a and y in the plane of a and b, and a Born tensor is that of the atom at its site's listed position, with a row for each direction of the field. An element's sites are numbered in the structure's order."], "caution": "Some of these results are doubtful; see the notes after them.", "structure": {"cell": {"a": 5.393, "c": 24.456}, "sites": [["V", "6c", 0, 0, 0.1304], ["Mo", "6c", 0, 0, 0.387], ["O", "6c", 0, 0, 0.317], ["O", "9d", 0.5, 0, 0.5], ["O", "18h", 0.1559, 0.8441, 0.0795]], "relaxed_in": "r²SCAN+rVV10", "starting_structure": "a calculated one from the Open Quantum Materials Database"}, "values": {"electronic_permittivity": 6.25, "refractive_index": 2.5, "principal_refractive_indices": [2.279, 2.604, 2.604], "birefringence": 0.326, "reflectance_below_the_gap": 0.184, "electronic_polarisability_Å3_per_formula_unit": 31.2, "electronic_permittivity_tensor": [[6.78, 0, 0], [0, 6.78, 0], [0, 0, 5.19]], "born_charges_e": [{"site": "V", "mean": 11.46, "tensor": [[13.35, 0, 0], [0, 13.35, 0], [0, 0, 7.67]]}, {"site": "Mo", "mean": 5.95, "tensor": [[6.07, 0, 0], [0, 6.07, 0], [0, 0, 5.69]]}, {"site": "O1", "mean": -1.6, "tensor": [[-0.66, 0, 0], [0, -0.66, 0], [0, 0, -3.48]]}, {"site": "O2", "mean": -4.53, "tensor": [[-1.57, 0, 0], [0, -9.74, 4.0], [0, 2.54, -2.29]]}, {"site": "O3", "mean": -3.0, "tensor": [[-4.56, 1.96, 2.34], [1.96, -2.3, -1.35], [1.85, -1.07, -2.15]]}]}, "ground_state": {"method": "r²SCAN+rVV10", "program": "dft", "energy_above_hull_meV_per_atom": 114, "magnetic_order": "none"}, "notes_on_the_results": {"notes": ["Where the gap without exact exchange is narrow or closed, as it is here, HSE06's electronic permittivity can be far off.", "The structure's stability wasn't tested in HSE06. In r²SCAN+rVV10 a vibration at Γ is imaginary, at 460i cm⁻¹.", "The remaining notes are on the crystal's structure and ground state.", "At its size, the gap in r²SCAN+rVV10 is typically 20 to 40% too narrow, by our tests, and can be under half the real one."]}, "run_times": {"this_property": ["HSE06 single point (15 atoms, 49 k-points): 18 s on 16 vCPUs (AMD EPYC).", "HSE06 DFPT permittivity and Born charges with their ground state (15 atoms, 49 k-points): 6.0 min on 32 vCPUs (AMD EPYC).", "Together these used 3.3 vCPU-hours."]}}